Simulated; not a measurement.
{"material": "amorphous La₀.₆Si₀.₄O₁.₇ on 4H-SiC", "family": "amorphous insulators on GaN and silicon carbide", "design": {"channel": "4H-SiC", "host": "La", "guest": "Si", "share": 0.4, "nitrogen": 0}, "what": "one periodic stack of amorphous La₀.₆Si₀.₄O₁.₇ and 4H-SiC(0001), with two interfaces", "formula": "La20C120H24O68Si133", "method": "Quenched from the melt with the learned potential PET-MAD, and partly relaxed in r²SCAN with the channel's inner planes held. The barriers use this stack's line-up, HSE06 edges for the channel, and dielectric-dependent PBE0 edges for the vibrating glass. The channel is two mirrored halves, whose backs are capped with hydrogen and face each other across a gap.", "check_against_measurements": {"summary": "Barriers for holes were compared with 18 photoemission values from three groups, mostly of simple oxides on GaN. A change of insulator within one group's values was 0.63 eV off, against 1.03 eV for predicting no change, but among the metal oxides alone it was hardly better than predicting no change. Barriers for electrons failed the same check (1.6 eV off, no better than no change), and oxynitrides, the interface's own dipole and the other properties are unchecked.", "properties": {"barrier for holes": {"bar": "missed, with an error in a change of 0.63 eV, where 0.5 was allowed and predicting no change gives 1.03", "least_change_taken_as_resolved": "0.65 eV"}}, "failed": {"barrier for electrons": "an error in a change of 1.63 eV, against a bar of 0.50 and 1.60 for predicting no change"}}, "known_limit": "Against 12 measured cases on GaN and SiC, ten of this method's conduction edges were within about 0.8 eV, as often high as low. MgO's was about 3 eV too low, and that of an oxide of Al and Ti 1.5 eV too high. So a change in the barrier for electrons between insulators was no better than predicting none.", "caveats": ["By our own rule, a cell is partly crystallised if its cations' strongest Bragg peak is over half a perfect crystal's. Glassy ones have 0.15 to 0.4 of it, and some lie between.", "The hybrid's gaps of these glasses can miss those of real films by about 2 eV either way. Silica's is 9.9 eV against a measured 8.9 (Afanas'ev and Stesmans, 2000), and MgO's barriers on GaN are 2.3 eV for holes and 0.1 for electrons, against a measured 1.2 and 2.8 (Supardan and colleagues, 2019)."], "quench_ps": 13.8, "partly_crystallised": false, "strongest_bragg_peak_of_the_cations": 0.294, "barriers_ev": {"electrons": 2.023, "holes": 1.351}, "r2scan_gap_at_one_k_point_ev": 2.749, "largest_force_left_ev_angstrom": 0.184, "structure_from_learned_potential": {"lattice_angstrom": [[9.228, 5.328, 0.0], [-9.228, 5.328, 0.0], [0.0, 0.0, 44.852]], "sites_fractional": [["Si", 0.0014, 0.4997, 0.6104], ["Si", 0.168, 0.8347, 0.6094], ["Si", 0.0016, 0.9988, 0.6081], ["Si", 0.1674, 0.3337, 0.6098], ["Si", 0.3326, 0.6645, 0.6097], ["Si", 0.3332, 0.1673, 0.612], ["Si", 0.5022, 0.5037, 0.6123], ["Si", 0.6729, 0.8362, 0.6118], ["Si", 0.5001, 0.0012, 0.6117], ["Si", 0.6643, 0.334, 0.6127], ["Si", 0.8354, 0.6678, 0.6103], ["Si", 0.8341, 0.1699, 0.6119], ["C", 0.1672, 0.6669, 0.5969], ["C", 0.3343, 0.0011, 0.5972], ["C", 0.1673, 0.1678, 0.597], ["C", 0.3346, 0.4999, 0.5967], ["C", 0.5014, 0.8329, 0.5984], ["C", 0.4998, 0.3352, 0.5978], ["C", 0.669, 0.668, 0.5974], ["C", 0.8356, 0.0036, 0.5971], ["C", 0.6667, 0.1681, 0.598], ["C", 0.8342, 0.4994, 0.5982], ["C", 0.0009, 0.8323, 0.5952], ["C", 0.0006, 0.3342, 0.5967], ["Si", 0.1665, 0.6665, 0.5544], ["Si", 0.3339, 0.0007, 0.5549], ["Si", 0.1671, 0.1673, 0.5546], ["Si", 0.3338, 0.4998, 0.5546], ["Si", 0.5003, 0.8333, 0.5552], ["Si", 0.5, 0.3337, 0.5555], ["Si", 0.6669, 0.6667, 0.555], ["Si", 0.8333, 0.0007, 0.5548], ["Si", 0.6664, 0.167, 0.5554], ["Si", 0.8332, 0.4995, 0.5551], ["Si", 0.9999, 0.8329, 0.5538], ["Si", 0.9997, 0.3333, 0.5546], ["C", 0.1667, 0.5, 0.5409], ["C", 0.3333, 0.8333, 0.5409], ["C", 0.1667, 1.0, 0.5409], ["C", 0.3333, 0.3333, 0.5409], ["C", 0.5, 0.6667, 0.5409], ["C", 0.5, 0.1667, 0.5409], ["C", 0.6667, 0.5, 0.5409], ["C", 0.8333, 0.8333, 0.5409], ["C", 0.6667, 1.0, 0.5409], ["C", 0.8333, 0.3333, 0.5409], ["C", 0.0, 0.6667, 0.5409], ["C", 0.0, 0.1667, 0.5409], ["Si", 0.1667, 0.5, 0.4987], ["Si", 0.3333, 0.8333, 0.4987], ["Si", 0.1667, 1.0, 0.4987], ["Si", 0.3333, 0.3333, 0.4987], ["Si", 0.5, 0.6667, 0.4987], ["Si", 0.5, 0.1667, 0.4987], ["Si", 0.6667, 0.5, 0.4987], ["Si", 0.8333, 0.8333, 0.4987], ["Si", 0.6667, 1.0, 0.4987], ["Si", 0.8333, 0.3333, 0.4987], ["Si", 0.0, 0.6667, 0.4987], ["Si", 0.0, 0.1667, 0.4987], ["C", 0.1667, 0.6667, 0.4847], ["C", 0.3333, 0.0, 0.4847], ["C", 0.1667, 0.1667, 0.4847], ["C", 0.3333, 0.5, 0.4847], ["C", 0.5, 0.8333, 0.4847], ["C", 0.5, 0.3333, 0.4847], ["C", 0.6667, 0.6667, 0.4847], ["C", 0.8333, 0.0, 0.4847], ["C", 0.6667, 0.1667, 0.4847], ["C", 0.8333, 0.5, 0.4847], ["C", 0.0, 0.8333, 0.4847], ["C", 0.0, 0.3333, 0.4847], ["Si", 0.1667, 0.6667, 0.4426], ["Si", 0.3333, 0.0, 0.4426], ["Si", 0.1667, 0.1667, 0.4426], ["Si", 0.3333, 0.5, 0.4426], ["Si", 0.5, 0.8333, 0.4426], ["Si", 0.5, 0.3333, 0.4426], ["Si", 0.6667, 0.6667, 0.4426], ["Si", 0.8333, 0.0, 0.4426], ["Si", 0.6667, 0.1667, 0.4426], ["Si", 0.8333, 0.5, 0.4426], ["Si", 0.0, 0.8333, 0.4426], ["Si", 0.0, 0.3333, 0.4426], ["C", 1.0, 0.5, 0.4287], ["C", 0.1667, 0.8333, 0.4287], ["C", 0.0, 0.0, 0.4287], ["C", 0.1667, 0.3333, 0.4287], ["C", 0.3333, 0.6667, 0.4287], ["C", 0.3333, 0.1667, 0.4287], ["C", 0.5, 0.5, 0.4287], ["C", 0.6667, 0.8333, 0.4287], ["C", 0.5, 1.0, 0.4287], ["C", 0.6667, 0.3333, 0.4287], ["C", 0.8333, 0.6667, 0.4287], ["C", 0.8333, 0.1667, 0.4287], ["Si", 1.0, 0.5, 0.3864], ["Si", 0.1667, 0.8333, 0.3864], ["Si", 0.0, 0.0, 0.3864], ["Si", 0.1667, 0.3333, 0.3864], ["Si", 0.3333, 0.6667, 0.3864], ["Si", 0.3333, 0.1667, 0.3864], ["Si", 0.5, 0.5, 0.3864], ["Si", 0.6667, 0.8333, 0.3864], ["Si", 0.5, 1.0, 0.3864], ["Si", 0.6667, 0.3333, 0.3864], ["Si", 0.8333, 0.6667, 0.3864], ["Si", 0.8333, 0.1667, 0.3864], ["C", 0.1667, 0.6667, 0.3724], ["C", 0.3333, 0.0, 0.3724], ["C", 0.1667, 0.1667, 0.3724], ["C", 0.3333, 0.5, 0.3724], ["C", 0.5, 0.8333, 0.3724], ["C", 0.5, 0.3333, 0.3724], ["C", 0.6667, 0.6667, 0.3724], ["C", 0.8333, 0.0, 0.3724], ["C", 0.6667, 0.1667, 0.3724], ["C", 0.8333, 0.5, 0.3724], ["C", 0.0, 0.8333, 0.3724], ["C", 0.0, 0.3333, 0.3724], ["H", 0.1667, 0.6667, 0.3485], ["H", 0.3333, 0.0, 0.3485], ["H", 0.1667, 0.1667, 0.3485], ["H", 0.3333, 0.5, 0.3485], ["H", 0.5, 0.8333, 0.3485], ["H", 0.5, 0.3333, 0.3485], ["H", 0.6667, 0.6667, 0.3485], ["H", 0.8333, 0.0, 0.3485], ["H", 0.6667, 0.1667, 0.3485], ["H", 0.8333, 0.5, 0.3485], ["H", 0.0, 0.8333, 0.3485], ["H", 0.0, 0.3333, 0.3485], ["Si", 0.9968, 0.4968, 0.9999], ["Si", 0.1641, 0.8338, 0.0013], ["Si", 0.9997, 0.9999, 0.0005], ["Si", 0.1621, 0.3336, 0.0034], ["Si", 0.3331, 0.6665, 0.0013], ["Si", 0.3325, 0.1661, 0.9981], ["Si", 0.4929, 0.4947, 0.9982], ["Si", 0.6647, 0.8331, 0.0013], ["Si", 0.4974, 0.9993, 0.0015], ["Si", 0.6627, 0.3406, 0.9961], ["Si", 0.8344, 0.6694, 0.9999], ["Si", 0.8304, 0.1679, 0.0012], ["C", 0.1645, 0.6654, 0.0131], ["C", 0.3313, 0.9996, 0.0139], ["C", 0.1655, 0.1662, 0.0138], ["C", 0.3312, 0.5, 0.0144], ["C", 0.4992, 0.8333, 0.0155], ["C", 0.4964, 0.3324, 0.0133], ["C", 0.6641, 0.6644, 0.0125], ["C", 0.8324, 0.0004, 0.0135], ["C", 0.6638, 0.17, 0.0124], ["C", 0.8329, 0.502, 0.0127], ["C", 0.9985, 0.8342, 0.015], ["C", 0.9952, 0.3327, 0.0159], ["Si", 0.166, 0.6663, 0.0561], ["Si", 0.3332, 0.0005, 0.0562], ["Si", 0.1669, 0.1664, 0.0562], ["Si", 0.3336, 0.5001, 0.0565], ["Si", 0.4999, 0.8333, 0.057], ["Si", 0.4995, 0.3331, 0.0554], ["Si", 0.666, 0.6656, 0.0558], ["Si", 0.8334, 0.0001, 0.0563], ["Si", 0.666, 0.1681, 0.0556], ["Si", 0.8329, 0.5001, 0.0556], ["Si", 0.9996, 0.8333, 0.0567], ["Si", 0.9988, 0.3333, 0.0572], ["C", 0.1667, 0.5, 0.0701], ["C", 0.3333, 0.8333, 0.0701], ["C", 0.1667, 1.0, 0.0701], ["C", 0.3333, 0.3333, 0.0701], ["C", 0.5, 0.6667, 0.0701], ["C", 0.5, 0.1667, 0.0701], ["C", 0.6667, 0.5, 0.0701], ["C", 0.8333, 0.8333, 0.0701], ["C", 0.6667, 1.0, 0.0701], ["C", 0.8333, 0.3333, 0.0701], ["C", 0.0, 0.6667, 0.0701], ["C", 0.0, 0.1667, 0.0701], ["Si", 0.1667, 0.5, 0.1123], ["Si", 0.3333, 0.8333, 0.1123], ["Si", 0.1667, 1.0, 0.1123], ["Si", 0.3333, 0.3333, 0.1123], ["Si", 0.5, 0.6667, 0.1123], ["Si", 0.5, 0.1667, 0.1123], ["Si", 0.6667, 0.5, 0.1123], ["Si", 0.8333, 0.8333, 0.1123], ["Si", 0.6667, 1.0, 0.1123], ["Si", 0.8333, 0.3333, 0.1123], ["Si", 0.0, 0.6667, 0.1123], ["Si", 0.0, 0.1667, 0.1123], ["C", 0.1667, 0.6667, 0.1263], ["C", 0.3333, 0.0, 0.1263], ["C", 0.1667, 0.1667, 0.1263], ["C", 0.3333, 0.5, 0.1263], ["C", 0.5, 0.8333, 0.1263], ["C", 0.5, 0.3333, 0.1263], ["C", 0.6667, 0.6667, 0.1263], ["C", 0.8333, 0.0, 0.1263], ["C", 0.6667, 0.1667, 0.1263], ["C", 0.8333, 0.5, 0.1263], ["C", 0.0, 0.8333, 0.1263], ["C", 0.0, 0.3333, 0.1263], ["Si", 0.1667, 0.6667, 0.1684], ["Si", 0.3333, 0.0, 0.1684], ["Si", 0.1667, 0.1667, 0.1684], ["Si", 0.3333, 0.5, 0.1684], ["Si", 0.5, 0.8333, 0.1684], ["Si", 0.5, 0.3333, 0.1684], ["Si", 0.6667, 0.6667, 0.1684], ["Si", 0.8333, 0.0, 0.1684], ["Si", 0.6667, 0.1667, 0.1684], ["Si", 0.8333, 0.5, 0.1684], ["Si", 0.0, 0.8333, 0.1684], ["Si", 0.0, 0.3333, 0.1684], ["C", 1.0, 0.5, 0.1823], ["C", 0.1667, 0.8333, 0.1823], ["C", 0.0, 0.0, 0.1823], ["C", 0.1667, 0.3333, 0.1823], ["C", 0.3333, 0.6667, 0.1823], ["C", 0.3333, 0.1667, 0.1823], ["C", 0.5, 0.5, 0.1823], ["C", 0.6667, 0.8333, 0.1823], ["C", 0.5, 1.0, 0.1823], ["C", 0.6667, 0.3333, 0.1823], ["C", 0.8333, 0.6667, 0.1823], ["C", 0.8333, 0.1667, 0.1823], ["Si", 1.0, 0.5, 0.2245], ["Si", 0.1667, 0.8333, 0.2245], ["Si", 0.0, 0.0, 0.2245], ["Si", 0.1667, 0.3333, 0.2245], ["Si", 0.3333, 0.6667, 0.2245], ["Si", 0.3333, 0.1667, 0.2245], ["Si", 0.5, 0.5, 0.2245], ["Si", 0.6667, 0.8333, 0.2245], ["Si", 0.5, 1.0, 0.2245], ["Si", 0.6667, 0.3333, 0.2245], ["Si", 0.8333, 0.6667, 0.2245], ["Si", 0.8333, 0.1667, 0.2245], ["C", 0.1667, 0.6667, 0.2386], ["C", 0.3333, 0.0, 0.2386], ["C", 0.1667, 0.1667, 0.2386], ["C", 0.3333, 0.5, 0.2386], ["C", 0.5, 0.8333, 0.2386], ["C", 0.5, 0.3333, 0.2386], ["C", 0.6667, 0.6667, 0.2386], ["C", 0.8333, 0.0, 0.2386], ["C", 0.6667, 0.1667, 0.2386], ["C", 0.8333, 0.5, 0.2386], ["C", 0.0, 0.8333, 0.2386], ["C", 0.0, 0.3333, 0.2386], ["H", 0.1667, 0.6667, 0.2625], ["H", 0.3333, 0.0, 0.2625], ["H", 0.1667, 0.1667, 0.2625], ["H", 0.3333, 0.5, 0.2625], ["H", 0.5, 0.8333, 0.2625], ["H", 0.5, 0.3333, 0.2625], ["H", 0.6667, 0.6667, 0.2625], ["H", 0.8333, 0.0, 0.2625], ["H", 0.6667, 0.1667, 0.2625], ["H", 0.8333, 0.5, 0.2625], ["H", 0.0, 0.8333, 0.2625], ["H", 0.0, 0.3333, 0.2625], ["Si", 0.1505, 0.3013, 0.8148], ["O", 0.1454, 0.8351, 0.9645], ["La", 0.6458, 0.5356, 0.9234], ["O", 0.693, 0.7647, 0.8966], ["O", 0.0222, 0.4961, 0.6485], ["O", 0.4093, 0.4695, 0.8976], ["La", 0.4714, 0.5846, 0.7904], ["O", 0.1874, 0.2371, 0.7838], ["O", 0.883, 0.4467, 0.8503], ["O", 0.8681, 0.2016, 0.7169], ["O", 0.2636, 0.7355, 0.834], ["O", 0.1684, 0.4902, 0.6966], ["O", 0.6488, 0.84, 0.9642], ["O", 0.3137, 0.1468, 0.8957], ["O", 0.433, 0.9583, 0.8692], ["La", 0.8083, 0.3355, 0.6892], ["O", 0.7419, 0.2177, 0.8842], ["O", 0.8563, 0.7808, 0.8496], ["O", 0.5584, 0.0542, 0.7581], ["O", 0.6644, 0.3429, 0.6489], ["Si", 0.1676, 0.1616, 0.7509], ["O", 0.4765, 0.4891, 0.9623], ["O", 0.0071, 0.8523, 0.694], ["O", 0.9989, 0.9812, 0.9633], ["O", 0.3, 0.4356, 0.8282], ["Si", 0.7245, 0.8039, 0.8611], ["O", 0.5801, 0.6993, 0.8413], ["La", 0.2614, 0.2818, 0.9267], ["O", 0.7167, 0.6712, 0.7785], ["O", 0.5233, 0.1487, 0.6985], ["La", 0.7532, 0.9967, 0.7512], ["O", 0.1403, 0.3342, 0.967], ["O", 0.2341, 0.9752, 0.8362], ["O", 0.6388, 0.9818, 0.6935], ["O", 0.8561, 0.6981, 0.9625], ["O", 0.0361, 0.8516, 0.9143], ["La", 0.3711, 0.2474, 0.8496], ["Si", 0.9963, 0.3264, 0.9504], ["Si", 0.5039, 0.0016, 0.6842], ["O", 0.7313, 0.8184, 0.7143], ["O", 0.4907, 0.9726, 0.9646], ["Si", 0.7678, 0.379, 0.8782], ["O", 0.8609, 0.6872, 0.6472], ["O", 0.0259, 0.9999, 0.7519], ["O", 0.6897, 0.8454, 0.6477], ["O", 0.5254, 0.817, 0.777], ["O", 0.9874, 0.7047, 0.8096], ["O", 0.7712, 0.9769, 0.8598], ["La", 0.3272, 0.9581, 0.9155], ["O", 0.2492, 0.5206, 0.7553], ["O", 0.8424, 0.1814, 0.6483], ["Si", 0.3463, 0.9124, 0.8381], ["O", 0.1488, 0.8299, 0.6463], ["O", 0.155, 0.2665, 0.7256], ["La", 0.8807, 0.0392, 0.6831], ["O", 0.6196, 0.3756, 0.8665], ["Si", 0.4978, 0.8286, 0.9521], ["La", 0.5209, 0.7219, 0.6852], ["O", 0.4778, 0.9956, 0.8127], ["La", 0.4626, 0.328, 0.6825], ["Si", 0.2449, 0.4449, 0.7244], ["La", 0.3818, 0.661, 0.8767], ["Si", 0.0064, 0.8404, 0.9489], ["La", 0.821, 0.6768, 0.7332], ["O", 0.5027, 0.5176, 0.6486], ["La", 0.0904, 0.5928, 0.7859], ["O", 0.3545, 0.6853, 0.9645], ["O", 0.308, 0.6385, 0.6472], ["La", 0.0321, 0.6973, 0.8702], ["O", 0.8493, 0.1828, 0.9641], ["O", 0.5094, 0.8563, 0.9173], ["O", 0.7691, 0.3565, 0.7905], ["O", 0.5062, 0.3748, 0.8004], ["O", 0.166, 0.3496, 0.6473], ["O", 0.1089, 0.1677, 0.8377], ["O", 0.0293, 0.6675, 0.7413], ["Si", 0.4551, 0.9192, 0.7795], ["O", 0.4088, 0.4941, 0.7134], ["Si", 0.007, 0.832, 0.6591], ["La", 0.7721, 0.0432, 0.9077], ["O", 0.2121, 0.7134, 0.8974], ["La", 0.9991, 0.9398, 0.8094], ["Si", 0.1666, 0.4926, 0.6606], ["La", 0.7428, 0.5328, 0.8189], ["O", 0.3683, 0.8513, 0.6968], ["O", 0.8365, 0.5073, 0.9028], ["O", 0.9984, 0.471, 0.9632], ["O", 0.3247, 0.1666, 0.6478], ["O", 0.4931, 0.998, 0.6478], ["O", 0.6839, 0.4341, 0.7174], ["La", 0.2125, 0.8883, 0.7256], ["O", 0.6638, 0.3671, 0.9611], ["O", 0.3088, 0.1502, 0.7419], ["O", 0.2861, 0.8405, 0.7715], ["O", 0.0061, 0.9766, 0.6449], ["La", 0.5681, 0.276, 0.7595], ["O", 0.0099, 0.2802, 0.9174], ["La", 0.7959, 0.1903, 0.8251], ["O", 0.8444, 0.0408, 0.7973], ["O", 0.0347, 0.3524, 0.8092], ["O", 0.3236, 0.1541, 0.9623]]}, "structure_after_r2scan": {"lattice_angstrom": [[9.228, 5.328, 0.0], [-9.228, 5.328, 0.0], [0.0, 0.0, 44.852]], "sites_fractional": [["Si", 0.0016, 0.4985, 0.6109], ["Si", 0.1695, 0.8341, 0.609], ["Si", 0.0029, 0.9982, 0.6078], ["Si", 0.1675, 0.3334, 0.6098], ["Si", 0.3328, 0.6637, 0.6097], ["Si", 0.3334, 0.1677, 0.612], ["Si", 0.5023, 0.503, 0.6126], ["Si", 0.6722, 0.8351, 0.6119], ["Si", 0.499, 0.9993, 0.6113], ["Si", 0.6638, 0.3321, 0.6129], ["Si", 0.8364, 0.6677, 0.6106], ["Si", 0.8352, 0.1684, 0.6116], ["C", 0.1673, 0.6659, 0.5968], ["C", 0.3347, 0.0012, 0.5968], ["C", 0.1674, 0.1677, 0.5967], ["C", 0.3351, 0.4994, 0.5965], ["C", 0.5013, 0.832, 0.5981], ["C", 0.5005, 0.3351, 0.5978], ["C", 0.6696, 0.6674, 0.5976], ["C", 0.8359, 0.0018, 0.597], ["C", 0.6667, 0.1664, 0.598], ["C", 0.8343, 0.4988, 0.5985], ["C", 0.0017, 0.8315, 0.595], ["C", 0.0009, 0.3339, 0.5965], ["Si", 0.1665, 0.6662, 0.5546], ["Si", 0.3339, 0.0007, 0.5549], ["Si", 0.1671, 0.1674, 0.5547], ["Si", 0.334, 0.4996, 0.5548], ["Si", 0.5003, 0.8329, 0.5553], ["Si", 0.5001, 0.3337, 0.5556], ["Si", 0.6671, 0.6665, 0.5553], ["Si", 0.8334, 0.0003, 0.5549], ["Si", 0.6664, 0.1667, 0.5555], ["Si", 0.8333, 0.4994, 0.5554], ["Si", 0.9999, 0.8326, 0.5539], ["Si", 0.9998, 0.3333, 0.5547], ["C", 0.1667, 0.5, 0.5409], ["C", 0.3333, 0.8333, 0.5409], ["C", 0.1667, 1.0, 0.5409], ["C", 0.3333, 0.3333, 0.5409], ["C", 0.5, 0.6667, 0.5409], ["C", 0.5, 0.1667, 0.5409], ["C", 0.6667, 0.5, 0.5409], ["C", 0.8333, 0.8333, 0.5409], ["C", 0.6667, 1.0, 0.5409], ["C", 0.8333, 0.3333, 0.5409], ["C", 0.0, 0.6667, 0.5409], ["C", 0.0, 0.1667, 0.5409], ["Si", 0.1667, 0.5, 0.4987], ["Si", 0.3333, 0.8333, 0.4987], ["Si", 0.1667, 1.0, 0.4987], ["Si", 0.3333, 0.3333, 0.4987], ["Si", 0.5, 0.6667, 0.4987], ["Si", 0.5, 0.1667, 0.4987], ["Si", 0.6667, 0.5, 0.4987], ["Si", 0.8333, 0.8333, 0.4987], ["Si", 0.6667, 1.0, 0.4987], ["Si", 0.8333, 0.3333, 0.4987], ["Si", 0.0, 0.6667, 0.4987], ["Si", 0.0, 0.1667, 0.4987], ["C", 0.1667, 0.6667, 0.4847], ["C", 0.3333, 0.0, 0.4847], ["C", 0.1667, 0.1667, 0.4847], ["C", 0.3333, 0.5, 0.4847], ["C", 0.5, 0.8333, 0.4847], ["C", 0.5, 0.3333, 0.4847], ["C", 0.6667, 0.6667, 0.4847], ["C", 0.8333, 0.0, 0.4847], ["C", 0.6667, 0.1667, 0.4847], ["C", 0.8333, 0.5, 0.4847], ["C", 0.0, 0.8333, 0.4847], ["C", 0.0, 0.3333, 0.4847], ["Si", 0.1667, 0.6667, 0.4426], ["Si", 0.3333, 0.0, 0.4426], ["Si", 0.1667, 0.1667, 0.4426], ["Si", 0.3333, 0.5, 0.4426], ["Si", 0.5, 0.8333, 0.4426], ["Si", 0.5, 0.3333, 0.4426], ["Si", 0.6667, 0.6667, 0.4426], ["Si", 0.8333, 0.0, 0.4426], ["Si", 0.6667, 0.1667, 0.4426], ["Si", 0.8333, 0.5, 0.4426], ["Si", 0.0, 0.8333, 0.4426], ["Si", 0.0, 0.3333, 0.4426], ["C", 1.0, 0.5, 0.4287], ["C", 0.1667, 0.8333, 0.4287], ["C", 0.0, 0.0, 0.4287], ["C", 0.1667, 0.3333, 0.4287], ["C", 0.3333, 0.6667, 0.4287], ["C", 0.3333, 0.1667, 0.4287], ["C", 0.5, 0.5, 0.4287], ["C", 0.6667, 0.8333, 0.4287], ["C", 0.5, 1.0, 0.4287], ["C", 0.6667, 0.3333, 0.4287], ["C", 0.8333, 0.6667, 0.4287], ["C", 0.8333, 0.1667, 0.4287], ["Si", 1.0, 0.5, 0.3864], ["Si", 0.1667, 0.8333, 0.3864], ["Si", 0.0, 0.0, 0.3864], ["Si", 0.1667, 0.3333, 0.3864], ["Si", 0.3333, 0.6667, 0.3864], ["Si", 0.3333, 0.1667, 0.3864], ["Si", 0.5, 0.5, 0.3864], ["Si", 0.6667, 0.8333, 0.3864], ["Si", 0.5, 1.0, 0.3864], ["Si", 0.6667, 0.3333, 0.3864], ["Si", 0.8333, 0.6667, 0.3864], ["Si", 0.8333, 0.1667, 0.3864], ["C", 0.1667, 0.6667, 0.3724], ["C", 0.3333, 0.0, 0.3724], ["C", 0.1667, 0.1667, 0.3724], ["C", 0.3333, 0.5, 0.3724], ["C", 0.5, 0.8333, 0.3724], ["C", 0.5, 0.3333, 0.3724], ["C", 0.6667, 0.6667, 0.3724], ["C", 0.8333, 0.0, 0.3724], ["C", 0.6667, 0.1667, 0.3724], ["C", 0.8333, 0.5, 0.3724], ["C", 0.0, 0.8333, 0.3724], ["C", 0.0, 0.3333, 0.3724], ["H", 0.1667, 0.6667, 0.3485], ["H", 0.3333, 0.0, 0.3485], ["H", 0.1667, 0.1667, 0.3485], ["H", 0.3333, 0.5, 0.3485], ["H", 0.5, 0.8333, 0.3485], ["H", 0.5, 0.3333, 0.3485], ["H", 0.6667, 0.6667, 0.3485], ["H", 0.8333, 0.0, 0.3485], ["H", 0.6667, 0.1667, 0.3485], ["H", 0.8333, 0.5, 0.3485], ["H", 0.0, 0.8333, 0.3485], ["H", 0.0, 0.3333, 0.3485], ["Si", 0.9974, 0.4966, 0.9999], ["Si", 0.1649, 0.8332, 0.0013], ["Si", 0.0002, 0.9993, 0.0004], ["Si", 0.1623, 0.3333, 0.0036], ["Si", 0.3338, 0.6662, 0.0011], ["Si", 0.3332, 0.1654, 0.9982], ["Si", 0.4938, 0.4942, 0.9978], ["Si", 0.6655, 0.833, 0.0013], ["Si", 0.4979, 0.9986, 0.0015], ["Si", 0.6631, 0.3386, 0.996], ["Si", 0.8349, 0.6687, 0.9999], ["Si", 0.8311, 0.1674, 0.0012], ["C", 0.1653, 0.6651, 0.0132], ["C", 0.332, 0.9989, 0.014], ["C", 0.1658, 0.166, 0.0138], ["C", 0.332, 0.4998, 0.0143], ["C", 0.4997, 0.8328, 0.0155], ["C", 0.4974, 0.3321, 0.0133], ["C", 0.6647, 0.6644, 0.0124], ["C", 0.8331, 0.0001, 0.0135], ["C", 0.6643, 0.1687, 0.0125], ["C", 0.8332, 0.5013, 0.0127], ["C", 0.999, 0.8336, 0.0151], ["C", 0.9955, 0.3323, 0.0161], ["Si", 0.1661, 0.6661, 0.056], ["Si", 0.3334, 0.0003, 0.0561], ["Si", 0.1669, 0.1662, 0.056], ["Si", 0.3338, 0.5001, 0.0563], ["Si", 0.4999, 0.8331, 0.0569], ["Si", 0.4996, 0.333, 0.0552], ["Si", 0.666, 0.6654, 0.0555], ["Si", 0.8335, 0.0001, 0.0562], ["Si", 0.666, 0.1678, 0.0554], ["Si", 0.8329, 0.5, 0.0554], ["Si", 0.9996, 0.8332, 0.0566], ["Si", 0.9986, 0.3332, 0.0571], ["C", 0.1667, 0.5, 0.0701], ["C", 0.3333, 0.8333, 0.0701], ["C", 0.1667, 1.0, 0.0701], ["C", 0.3333, 0.3333, 0.0701], ["C", 0.5, 0.6667, 0.0701], ["C", 0.5, 0.1667, 0.0701], ["C", 0.6667, 0.5, 0.0701], ["C", 0.8333, 0.8333, 0.0701], ["C", 0.6667, 1.0, 0.0701], ["C", 0.8333, 0.3333, 0.0701], ["C", 0.0, 0.6667, 0.0701], ["C", 0.0, 0.1667, 0.0701], ["Si", 0.1667, 0.5, 0.1123], ["Si", 0.3333, 0.8333, 0.1123], ["Si", 0.1667, 1.0, 0.1123], ["Si", 0.3333, 0.3333, 0.1123], ["Si", 0.5, 0.6667, 0.1123], ["Si", 0.5, 0.1667, 0.1123], ["Si", 0.6667, 0.5, 0.1123], ["Si", 0.8333, 0.8333, 0.1123], ["Si", 0.6667, 1.0, 0.1123], ["Si", 0.8333, 0.3333, 0.1123], ["Si", 0.0, 0.6667, 0.1123], ["Si", 0.0, 0.1667, 0.1123], ["C", 0.1667, 0.6667, 0.1263], ["C", 0.3333, 0.0, 0.1263], ["C", 0.1667, 0.1667, 0.1263], ["C", 0.3333, 0.5, 0.1263], ["C", 0.5, 0.8333, 0.1263], ["C", 0.5, 0.3333, 0.1263], ["C", 0.6667, 0.6667, 0.1263], ["C", 0.8333, 0.0, 0.1263], ["C", 0.6667, 0.1667, 0.1263], ["C", 0.8333, 0.5, 0.1263], ["C", 0.0, 0.8333, 0.1263], ["C", 0.0, 0.3333, 0.1263], ["Si", 0.1667, 0.6667, 0.1684], ["Si", 0.3333, 0.0, 0.1684], ["Si", 0.1667, 0.1667, 0.1684], ["Si", 0.3333, 0.5, 0.1684], ["Si", 0.5, 0.8333, 0.1684], ["Si", 0.5, 0.3333, 0.1684], ["Si", 0.6667, 0.6667, 0.1684], ["Si", 0.8333, 0.0, 0.1684], ["Si", 0.6667, 0.1667, 0.1684], ["Si", 0.8333, 0.5, 0.1684], ["Si", 0.0, 0.8333, 0.1684], ["Si", 0.0, 0.3333, 0.1684], ["C", 1.0, 0.5, 0.1823], ["C", 0.1667, 0.8333, 0.1823], ["C", 0.0, 0.0, 0.1823], ["C", 0.1667, 0.3333, 0.1823], ["C", 0.3333, 0.6667, 0.1823], ["C", 0.3333, 0.1667, 0.1823], ["C", 0.5, 0.5, 0.1823], ["C", 0.6667, 0.8333, 0.1823], ["C", 0.5, 1.0, 0.1823], ["C", 0.6667, 0.3333, 0.1823], ["C", 0.8333, 0.6667, 0.1823], ["C", 0.8333, 0.1667, 0.1823], ["Si", 1.0, 0.5, 0.2245], ["Si", 0.1667, 0.8333, 0.2245], ["Si", 0.0, 0.0, 0.2245], ["Si", 0.1667, 0.3333, 0.2245], ["Si", 0.3333, 0.6667, 0.2245], ["Si", 0.3333, 0.1667, 0.2245], ["Si", 0.5, 0.5, 0.2245], ["Si", 0.6667, 0.8333, 0.2245], ["Si", 0.5, 1.0, 0.2245], ["Si", 0.6667, 0.3333, 0.2245], ["Si", 0.8333, 0.6667, 0.2245], ["Si", 0.8333, 0.1667, 0.2245], ["C", 0.1667, 0.6667, 0.2386], ["C", 0.3333, 0.0, 0.2386], ["C", 0.1667, 0.1667, 0.2386], ["C", 0.3333, 0.5, 0.2386], ["C", 0.5, 0.8333, 0.2386], ["C", 0.5, 0.3333, 0.2386], ["C", 0.6667, 0.6667, 0.2386], ["C", 0.8333, 0.0, 0.2386], ["C", 0.6667, 0.1667, 0.2386], ["C", 0.8333, 0.5, 0.2386], ["C", 0.0, 0.8333, 0.2386], ["C", 0.0, 0.3333, 0.2386], ["H", 0.1667, 0.6667, 0.2625], ["H", 0.3333, 0.0, 0.2625], ["H", 0.1667, 0.1667, 0.2625], ["H", 0.3333, 0.5, 0.2625], ["H", 0.5, 0.8333, 0.2625], ["H", 0.5, 0.3333, 0.2625], ["H", 0.6667, 0.6667, 0.2625], ["H", 0.8333, 0.0, 0.2625], ["H", 0.6667, 0.1667, 0.2625], ["H", 0.8333, 0.5, 0.2625], ["H", 0.0, 0.8333, 0.2625], ["H", 0.0, 0.3333, 0.2625], ["Si", 0.158, 0.3208, 0.8156], ["O", 0.1463, 0.8335, 0.9646], ["La", 0.6521, 0.5317, 0.9226], ["O", 0.6916, 0.7544, 0.8963], ["O", 0.0224, 0.4944, 0.6488], ["O", 0.4069, 0.4616, 0.8946], ["La", 0.4761, 0.5839, 0.7892], ["O", 0.2018, 0.259, 0.7851], ["O", 0.8906, 0.4523, 0.8525], ["O", 0.8896, 0.1963, 0.7165], ["O", 0.273, 0.7536, 0.8345], ["O", 0.1796, 0.4936, 0.6966], ["O", 0.6508, 0.8412, 0.9643], ["O", 0.3114, 0.1479, 0.8977], ["O", 0.4368, 0.9731, 0.8705], ["La", 0.7854, 0.2952, 0.6893], ["O", 0.7496, 0.2209, 0.8856], ["O", 0.8749, 0.7941, 0.8516], ["O", 0.588, 0.0743, 0.7603], ["O", 0.6604, 0.3353, 0.649], ["Si", 0.1818, 0.1747, 0.7533], ["O", 0.4792, 0.4881, 0.9618], ["O", 0.017, 0.8576, 0.6939], ["O", 0.9993, 0.9794, 0.9633], ["O", 0.3036, 0.4631, 0.8282], ["Si", 0.7339, 0.8042, 0.8615], ["O", 0.5993, 0.6976, 0.8395], ["La", 0.2656, 0.287, 0.9278], ["O", 0.6919, 0.6023, 0.7728], ["O", 0.4807, 0.123, 0.6982], ["La", 0.7776, 0.009, 0.7529], ["O", 0.1401, 0.335, 0.9673], ["O", 0.2595, 0.0045, 0.8335], ["O", 0.6437, 0.0048, 0.6924], ["O", 0.8574, 0.6967, 0.9624], ["O", 0.0387, 0.8519, 0.9146], ["La", 0.3824, 0.2758, 0.8531], ["Si", 0.9975, 0.3282, 0.9504], ["Si", 0.4909, 0.9913, 0.6834], ["O", 0.7355, 0.823, 0.7147], ["O", 0.4918, 0.9718, 0.9646], ["Si", 0.7807, 0.3848, 0.8811], ["O", 0.8656, 0.69, 0.6474], ["O", 0.0411, 0.013, 0.7546], ["O", 0.6863, 0.8435, 0.6479], ["O", 0.544, 0.8246, 0.7769], ["O", 0.9954, 0.7172, 0.8105], ["O", 0.7697, 0.9737, 0.8612], ["La", 0.3344, 0.9664, 0.917], ["O", 0.2559, 0.5292, 0.7555], ["O", 0.846, 0.1769, 0.6477], ["Si", 0.3615, 0.9315, 0.8383], ["O", 0.1532, 0.8298, 0.6458], ["O", 0.1727, 0.2742, 0.7263], ["La", 0.8813, 0.0292, 0.6823], ["O", 0.6325, 0.3895, 0.8723], ["Si", 0.5002, 0.8286, 0.9519], ["La", 0.5208, 0.7243, 0.6861], ["O", 0.4999, 0.0018, 0.8141], ["La", 0.4624, 0.3274, 0.6829], ["Si", 0.2547, 0.4518, 0.725], ["La", 0.3919, 0.6672, 0.8754], ["Si", 0.008, 0.8392, 0.9491], ["La", 0.8244, 0.6661, 0.7299], ["O", 0.5026, 0.5164, 0.6488], ["La", 0.1099, 0.6141, 0.7874], ["O", 0.3572, 0.6857, 0.9643], ["O", 0.3091, 0.6384, 0.647], ["La", 0.0437, 0.6997, 0.8722], ["O", 0.8514, 0.1835, 0.9641], ["O", 0.515, 0.8579, 0.9171], ["O", 0.768, 0.3572, 0.7952], ["O", 0.5072, 0.3747, 0.8074], ["O", 0.1668, 0.3506, 0.6471], ["O", 0.119, 0.1918, 0.8395], ["O", 0.0405, 0.6881, 0.7438], ["Si", 0.4801, 0.9332, 0.7801], ["O", 0.4209, 0.5035, 0.7147], ["Si", 0.0141, 0.8336, 0.659], ["La", 0.7771, 0.044, 0.9087], ["O", 0.2255, 0.7158, 0.898], ["La", 0.0261, 0.9606, 0.8126], ["Si", 0.1679, 0.4931, 0.6609], ["La", 0.7532, 0.5424, 0.8216], ["O", 0.3677, 0.837, 0.6969], ["O", 0.8549, 0.511, 0.9061], ["O", 0.9995, 0.4721, 0.9633], ["O", 0.3244, 0.1698, 0.6475], ["O", 0.4849, 0.9892, 0.6472], ["O", 0.6867, 0.4188, 0.7163], ["La", 0.2268, 0.9048, 0.7271], ["O", 0.6639, 0.3596, 0.9609], ["O", 0.3231, 0.1609, 0.746], ["O", 0.3114, 0.8571, 0.7713], ["O", 0.0112, 0.9767, 0.6445], ["La", 0.5781, 0.2946, 0.7644], ["O", 0.0142, 0.283, 0.9176], ["La", 0.8034, 0.1949, 0.8267], ["O", 0.8588, 0.0447, 0.7995], ["O", 0.0375, 0.3636, 0.8084], ["O", 0.3239, 0.1524, 0.9625]]}, "definitions": "The barrier for holes is the channel's valence edge less the insulator's, and that for electrons is the insulator's conduction edge less the channel's. By our own rule, the glass's valence edge passes over one filled level for every 20 anions, which in oxides usually puts it 0.2 to 0.7 eV under the highest, and with nitrogen can put it further. Its conduction edge passes over up to as many empty levels that are spread over fewer than ten atoms.", "run_times": ["r²SCAN and HSE06 on the channel's crystal (8 atoms): 8 s on 16 vCPUs (Intel Xeon).", "melt, quench and vibrations of the glass with PET-MAD, 6 runs (100 atoms): 1,531 to 2,599 s each on 4 vCPUs (AMD EPYC).", "r²SCAN relaxation of the glass in the DFT code, 6 runs (100 atoms): 172 to 604 s each on 16 vCPUs (AMD EPYC, Intel Xeon).", "levels of the glass in the DFT code, once with HSE06 and twice with dielectric-dependent PBE0, 6 runs (100 atoms): 292 to 605 s each on 16 vCPUs (AMD EPYC, Intel Xeon).", "melt and quench of the insulator on the channel with PET-MAD, 10 runs (269 atoms): 635 to 2,319 s each on 16 vCPUs (AMD EPYC, Intel Xeon).", "r²SCAN relaxation of the stack in the DFT code, 10 runs (365 atoms): 213 to 415 s each on 16 vCPUs (AMD EPYC, Intel Xeon)."]}